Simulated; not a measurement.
{"formula": "WMoSe4", "space_group": "P-6m2", "property": "point defect", "of": {"defect": "Se on W's site"}, "method": {"name": "HSE06 supercell at one k-point, with the atoms held where r²SCAN+rVV10 left them after a search in PBEsol, and corrected for its size", "program": "VASP 6.6.1, with our DFT code for the band gap and the permittivities, and pydefect 0.10.1 for the correction", "known_error": "This sort of defect wasn't checked systematically, but donors' levels deeper than 0.1 eV were 0.3 eV from measured ones on average, and anion vacancies' 0.5 eV."}, "notes": ["Charges from +2 to −2 were calculated, in a supercell of 54 atoms whose images lie 9.9 Å apart. There, at one mean-value k-point, away from Γ, VASP relaxed 18 defect structures with PBEsol, and then, with r²SCAN+rVV10, the best at each charge that the defect held. A relaxation stops, often at its first step in the second functional, once it is predicted to gain under 4 meV more in the first or 8 meV in the second, and that gain is counted. One that runs out of steps may have up to 50 meV left. The size correction (after Kumagai and Oba) uses a static permittivity of 6.6 to 15.5 by axis.", "Only the nearest neighbours are listed, so longer bonds may be left out."], "caution": "Some of these results are doubtful; see the notes after them.", "values": {"host_band_gap_eV": 1.42, "stable_charges": [0, -1], "further_charges_may_be_stable": true, "transition_levels": [{"charges": "0/-1", "above_valence_band_eV": 0.96, "below_conduction_band_eV": 0.46}]}, "structure": {"cell": {"a": 3.302, "c": 13.122}, "sites": [["W", "1a", 0, 0, 0], ["Mo", "1d", "1/3", "2/3", 0.5], ["Se", "2g", 0, 0, 0.3736], ["Se", "2h", "1/3", "2/3", 0.1269]], "relaxed_in": "r²SCAN+rVV10", "starting_structure": "a calculated one from the Alexandria database"}, "ground_state": {"method": "r²SCAN+rVV10", "program": "our DFT code", "energy_above_hull_meV_per_atom": 1, "magnetic_order": "none"}, "notes_on_the_results": {"notes": ["VASP then ran HSE06 on five of the defect's structures and on the perfect cell, with the atoms held. Those are the states that were stable in r²SCAN or might become so, and the hybrid hasn't tested any other charge. The valence-band top is the perfect cell's highest level, moved by r²SCAN's step from its k-point to the true top, and the gap of 1.4 eV is HSE06's by our DFT code. These values leave out spin–orbit coupling, which narrows the ground state's gap by 0.06 eV.", "A carrier is widely spread in the hybrid. In so small a cell its exchange with itself and the size correction then make its level too deep, so that isn't settled.", "A charge of +1 isn't counted, since its last carriers are probably the band's own, which only so small a cell holds near the defect.", "As the Fermi level rises through the gap, the defect's charge seems to go from +1 to 0, then −1. (+1/0) isn't settled, and came out 0.10 eV above the valence-band top and 1.32 eV below the conduction-band bottom. (0/−1) lies 0.96 eV above the valence-band top and 0.46 eV below the conduction-band bottom.", "Counting from the valence-band top, the study from r²SCAN+rVV10's energies, in the same gap, has (0/−1) at 0.88 eV; (−1/−2) at 1.36 eV. Not all of that study's levels are settled.", "At a charge of +1, with one unpaired electron and 69% of the atoms' spin on four W, it has 4 Se at 2.52 Å and 2 W at 2.74 Å, where W had 6 Se at 2.53 Å (of which 2 Se are now 3.13 to 3.18 Å away), and lies 0.7 Å off the site. At a charge of 0, it has 4 Se at 2.52 Å and 2 W at 2.75 Å, where W had 6 Se at 2.53 Å (of which 2 Se are now 3.13 Å away), and lies 0.7 Å off the site. At a charge of −1, with one unpaired electron and 74% of the atoms' spin on two W, it has 4 Se at 2.52 Å and 2 W at 2.76 Å, where W had 6 Se at 2.53 Å (of which 2 Se are now 3.14 Å away), and lies 0.7 Å off the site.", "At a charge of +1 a carrier has a wide orbital, which in so small a cell gains up to 0.12 eV too much by exchange with itself, so it may be bound that much less.", "The remaining notes are on the crystal's structure and ground state.", "At its size, the gap in r²SCAN+rVV10 is typically 20 to 40% too narrow, by our tests, and can be under half the real one."]}, "run_times": {"this_property": ["Our DFT code, r²SCAN single point, 2 runs (6 atoms): 7 s (98 k-points) and 10 s (363 k-points) on 4 vCPUs (AMD EPYC).", "Our DFT code, r²SCAN single point with band energies, 3 runs (6 atoms): from 7 s (98 k-points, bands at 70 k-points) to 16 s (98 k-points, bands at 18 k-points) on 4 vCPUs, summing to 30 s.", "Our DFT code, HSE06 single point with band energies (6 atoms, 128 k-points, bands at 2 k-points): 35 s on 16 vCPUs (AMD EPYC).", "Our DFT code, r²SCAN DFPT Γ-point phonons, permittivity and Born charges with their ground state (6 atoms, 300 k-points, further k-points of its own for the field's response): 34 s on 16 vCPUs (AMD EPYC).", "pydefect, finite-size charge corrections, 20 runs: 2 to 3 s each on 4 vCPUs (AMD EPYC), summing to 50 s.", "Its runs, timed or not, include those on the perfect crystal, and the semilocal search for the defect's structures."]}}